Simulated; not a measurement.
{"formula": "SrCu2(BO3)2", "space_group": "I4/mcm", "property": "magnetic ground state among collinear orders", "method": {"name": "r²SCAN", "program": "dft", "known_error": "On insulators without a U in our tests, it told rightly whether a magnet has a net moment or is an antiferromagnet in 124 of 135, missed measured ordered moments by 0.4 μB on average, and gave an order to 9 of 22 that really have none. Its competing phases and elements may have used one too. Put on one zero, their energies agreed within 0.13 meV per atom in nine of ten, but about one magnetic run in fifty ended in another state."}, "notes": ["The moments are spins alone, and a site's is that within a sphere whose radius is about 0.4 of its atom's shortest bond.", "A label such as O2 counts that element's sites, in the structure's order."], "caution": "Some of these results are doubtful; see the notes after them.", "structure": {"cell": {"a": 9.018, "c": 6.652}, "sites": [["Sr", "4a", 0, 0, 0.25], ["Cu", "8h", 0.1146, 0.6146, 0], ["B", "8h", 0.2959, 0.7959, 0], ["O", "8h", 0.4026, 0.9026, 0], ["O", "16k", 0.1461, 0.8276, 0]], "relaxed_in": "r²SCAN", "starting_structure": "a measured one from the Crystallography Open Database"}, "values": {"magnetic_order": "antiferromagnetic", "kind_of_order_is_decided_in_this_method": true, "net_moment_μB_per_formula_unit": 0.0, "site_moments_μB": {"Cu": [0.65, -0.65], "O2": [0.08, -0.08]}, "list_of_orders": [{"order": "spins opposed in all of the Cu–Cu pairs at 2.90 Å, half at 3.91 Å and half at 4.81 Å", "energy_meV_per_magnetic_atom": -17.1}, {"order": "spins opposed in all of the Cu–Cu pairs at 2.90 Å, half at 3.91 Å and none at 4.81 Å", "energy_meV_per_magnetic_atom": -17.0}, {"order": "the ground state's order (spins opposed in all of the Cu–Cu pairs at 2.90 Å, half at 3.91 Å and all at 4.81 Å)", "energy_meV_per_magnetic_atom": -17.0}, {"order": "spins opposed in none of the Cu–Cu pairs at 2.90 Å, all at 3.91 Å and none at 4.81 Å", "energy_meV_per_magnetic_atom": -15.6}, {"order": "parallel spins", "energy_meV_per_magnetic_atom": 0}]}, "ground_state": {"method": "r²SCAN", "program": "dft", "energy_above_hull_meV_per_atom": 35}, "notes_on_the_results": {"notes": ["By their coarse meshes of k-points, the list's energies can be several meV off.", "Spins are opposed in all of the Cu–Cu pairs at 2.92 Å and in half at 3.92 Å. The spins form alternating (100) layers, 2.1 to 2.4 Å apart.", "This is the lowest state found from nine collinear starts. The list's distances and energies, per Cu, are from rougher runs with fewer k-points, on the structure relaxed from parallel spins. With the two compared states relaxed and with the full k-points, this state lies 18.1 meV per Cu below parallel spins. The order that is lowest in the list has no final run to set against this one, so the pattern of the opposed spins is in doubt. The list leaves out further states, from −15.4 up.", "By our own fit to the orders' energies, the couplings compete. So a non-collinear order, which this search leaves out, may be lower.", "Without a U, the gap in r²SCAN of a compound with moments on an open d shell can be several times too narrow."]}}